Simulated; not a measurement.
{"formula": "Nb3MoRu2", "space_group": "Cmmm", "property": "plasma frequency and Fermi velocity", "method": {"name": "r²SCAN", "program": "The DFT code and BoltzTraP2 26.3.1", "known_error": "In our tests on 28 metals, its plasma frequencies missed the measured ones by 13% in the median and were mostly too high, most of all in the magnets Fe and FeSn, at 1.7 and 2.6 times the measured."}, "notes": ["BoltzTraP2 interpolated the bands from 342 irreducible k-points. The sums over the Fermi surface are at 300 K, without spin–orbit coupling. The plasma frequency is Drude's, unscreened. All electrons are taken to have one mean free path λ, which isn't calculated. Correlations that make electrons heavier are left out."], "structure": {"cell": {"a": 4.481, "b": 13.487, "c": 3.184}, "sites": [["Nb", "2a", 0, 0, 0], ["Nb", "4i", 0, 0.3361, 0], ["Mo", "2c", 0.5, 0, 0.5], ["Ru", "4j", 0, 0.1696, 0.5]], "relaxed_in": "r²SCAN", "starting_structure": "a calculated one from the Alexandria database"}, "values": {"plasma_frequency_eV": 4.45, "rms_fermi_velocity_1e5_m_per_s": 4.38, "resistivity_times_mean_free_path_1e-16_ohm_m2": 12.5, "lowest_plasma_frequency_eV": 3.32, "highest_plasma_frequency_eV": 4.99, "resistivity_times_mean_free_path_along_best_axis_1e-16_ohm_m2": 9.68, "resistivity_times_mean_free_path_along_worst_axis_1e-16_ohm_m2": 22.7}, "ground_state": {"method": "r²SCAN", "program": "dft", "energy_above_hull_meV_per_atom": 15, "magnetic_order": "none"}, "notes_on_the_results": {"notes": ["The plasma frequency is 4.99 eV along a, 4.84 along c and 3.32 along b, with a root mean square of 4.45. On their own k-mesh, these sums have 0.63 states per eV and atom at the Fermi level.", "The resistivity times λ is 9.68 × 10⁻¹⁶ Ω m² along a, 10.8 along c and 22.7 along b, with a harmonic mean of 12.5."]}, "run_times": {"this_property": ["r²SCAN single point with band energies, 2 runs (6 atoms, 432 k-points): 14 s (bands at 149 k-points) and 20 s (bands at 320 k-points) on 4 vCPUs (AMD EPYC).", "r²SCAN single point with band energies (6 atoms, 432 k-points, bands at 342 k-points): 7 s on 16 vCPUs (AMD EPYC).", "BoltzTraP2, band interpolation and Boltzmann transport, 2 runs (6 atoms, 10 bands): 7 s (342 irreducible k-points) and 10 s (149 irreducible k-points) on 4 vCPUs (AMD EPYC).", "Together these used 5.3 vCPU-minutes."]}}